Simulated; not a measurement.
{"formula": "Tl10Hg3Cl16", "space_group": "I4/m", "property": "relaxed structure and formation energy", "method": {"name": "r²SCAN+rVV10", "program": "our DFT code"}, "notes": ["A learned potential took the relaxation's first steps, and DFT finished it. No distortion of lower symmetry was looked for, except any that an order of spins or orbitals brings, so the crystal may be unstable against one.", "The values with spin–orbit coupling rest on a further run, with no atom moved. All the others leave it out. In our tests on six compounds, our DFT code and VASP differed by 0.01 eV per atom on average in the coupling's effect on the formation energy.", "The hull is built from a list of measured and predicted phases of these elements, in the same method. Most of those were relaxed by a learned potential and then loosely by DFT, which in a few left the potential's cell as it was.", "Without spin–orbit coupling, which lowers free atoms of Tl, Pb, Bi and Po, the cohesive energy is too high.", "A label such as Tl1 counts that element's sites, in the structure's order.", "The formation energy is relative to hcp Tl, solid Hg and Cl₂ molecules.", "Our list of phases has no other structure of this formula, so none was compared.", "Without spin–orbit coupling, the gap in r²SCAN+rVV10 of a halide of Tl or Pb is typically about 10% too narrow."], "structure": {"cell": {"a": 8.306, "c": 23.699}, "sites": [["Tl", "4e", 0, 0, 0.2632], ["Tl", "16i", 0.1326, 0.3363, 0.4105], ["Hg", "2a", 0, 0, 0], ["Hg", "4d", 0, 0.5, 0.25], ["Cl", "4e", 0, 0, 0.1002], ["Cl", "4e", 0, 0, 0.3993], ["Cl", "8h", 0.1512, 0.3257, 0], ["Cl", "16i", 0.173, 0.665, 0.3148]], "relaxed_in": "r²SCAN+rVV10", "before_relaxation": {"source": "a calculated one from the Materials Project", "space_group": "I4/m", "cell": {"a": 8.46, "c": 23.956}, "sites": [["Tl", "4e", 0, 0, 0.2663], ["Tl", "16i", 0.134, 0.3327, 0.4109], ["Hg", "2a", 0, 0, 0], ["Hg", "4d", 0, 0.5, 0.25], ["Cl", "4e", 0, 0, 0.0991], ["Cl", "4e", 0, 0, 0.3991], ["Cl", "8h", 0.1485, 0.3257, 0], ["Cl", "16i", 0.1651, 0.6658, 0.3152]]}}, "values": {"formation_energy_eV_per_atom": -1.109, "energy_above_hull_meV_per_atom": 9, "cohesive_energy_eV_per_atom": 2.72, "band_gap_eV": 2.7, "gap_is_direct": false, "least_direct_gap_eV": 2.73, "density_g_per_cm3": 6.53, "volume_Å3_per_atom": 28.19, "magnetic_order": "none", "formation_energy_with_spin_orbit_eV_per_atom": -1.047, "band_gap_with_spin_orbit_eV": 2.65, "least_direct_gap_with_spin_orbit_eV": 2.68, "dimensions_of_bonding": 3, "is_polar": false, "nearest_neighbours_Å": {"Hg–Cl": 2.37, "Tl–Cl": 3.01}, "neighbours": {"Tl1": "10 Cl at 3.23 to 3.86 Å", "Tl2": "8 Cl at 3.01 to 3.56 Å and 1 Tl at 3.50 Å", "Hg1": "6 Cl (2 at 2.37 and 4 at 2.98 Å, the nearest two 180° apart)", "Hg2": "4 Cl at 2.51 Å [HgCl₄ tetrahedron, angles 105 to 112°]", "Cl1": "1 Hg at 2.37 Å and 5 Tl (4 at 3.35 and 1 at 3.86 Å)", "Cl2": "5 Tl (4 at 3.01 and 1 at 3.23 Å)", "Cl3": "1 Hg at 2.98 Å and 6 Tl (2 at 3.09, 2 at 3.32 and 2 at 3.39 Å)", "Cl4": "1 Hg at 2.51 Å and 5 Tl at 3.13 to 3.56 Å"}, "shortest_distances_of_other_pairs_Å": {"Tl–Hg": 3.96}, "lowest_mixture_of_other_formulas": [{"formula": "Tl4HgCl6", "space_group": "P4/mnc", "share_of_atoms": 0.885, "formation_energy_eV_per_atom": -1.131, "structure_is_by_analogy": true}, {"formula": "TlHgCl3", "space_group": "Pnma", "share_of_atoms": 0.115, "formation_energy_eV_per_atom": -1.022, "structure_is_from": "the Materials Project"}], "energy_above_that_mixture_meV_per_atom": 9}, "measured": ["Measured: volume 29.49 Å³/atom (diffraction)."], "notes_on_the_results": {"notes": ["Through its 10 Cl, Tl1 shares faces with 8 Tl, edges with 4 Tl and 4 Hg, and corners with 8 Tl and 1 Hg. Through its 8 Cl, Tl2 shares faces with 8 Tl and 1 Hg, edges with 1 Tl and 1 Hg, and corners with 8 Tl and 2 Hg. Through its 6 Cl, Hg1 shares faces with 8 Tl, and corners with 10 Tl. Through its 4 Cl, Hg2 shares edges with 8 Tl, and corners with 4 Tl.", "No moments survive from a start with parallel spins.", "The band gap is indirect, from the zone-boundary point k = (0, 0, 1) to Γ. At their nearest, the two edges' k-points lie 0.27 Å⁻¹ apart. The least direct gap lies at Γ. Here k is in the reciprocal axes of the conventional cell."], "on_the_method": {"known_error": "On compounds with a large volume per atom in our tests, it missed measured formation enthalpies by 0.06 eV per atom and volumes by 1.7% on average. Its competing phases and elements may have used any of our builds. Put on one zero, their energies agreed within 0.13 meV per atom in nine of ten, but about one magnetic run in fifty ended in another state."}}, "run_times": {"relaxation_and_ground_state": ["Our DFT code, r²SCAN+rVV10 single point (29 atoms, 16 k-points, spin-polarised): 12 s on 16 vCPUs (AMD EPYC).", "Our DFT code, r²SCAN+rVV10 single point (29 atoms, 9 k-points): 14 s on 4 vCPUs (AMD EPYC).", "Our DFT code, r²SCAN+rVV10 relaxation, 2 runs (29 atoms): 18 s (75 k-points, 2 steps) and 19 s (16 k-points, 8 steps) on 16 vCPUs (AMD EPYC).", "Our DFT code, r²SCAN+rVV10 single point with band energies, 2 runs (29 atoms, 16 k-points): 10 s (bands at 12 k-points) and 47 s (bands at 38 k-points) on 16 vCPUs.", "Our DFT code, r²SCAN+rVV10+SOC single point with band energies (29 atoms, 9 k-points, bands at 10 k-points): 22 s on 16 vCPUs (AMD EPYC).", "Together these used 35 vCPU-minutes."]}}